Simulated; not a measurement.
{"formula": "Mg3Ni3PtO8", "space_group": "R-3m", "property": "electric field gradients and quadrupole couplings", "method": {"name": "r²SCAN+U (U = 2.4 eV on Ni)", "program": "our DFT code", "known_error": "In our tests on 74 crystals, none a known magnet or with a U, 83 quadrupole couplings lay typically 10% from the measured ones, but small ones can be far off, and in four salts with nearly degenerate d orbitals Fe's Mössbauer splittings were mostly 1.6 to 3 times too large."}, "notes": ["The gradients are for atoms at rest. Vzz is the tensor's principal value of largest size. A coupling is the size of eQVzz/h, for the isotope's tabulated quadrupole moment Q (Stone, IAEA, INDC(NDS)-0833, 2021). A site's number counts its element's sites in the structure's order.", "Spin–orbit coupling is left out, which can move the gradients at and beside Pt. In our tests it moved some heavy elements' by next to nothing, and Bi's in Bi₂Se₃ by over half.", "The gradient at Ni is less sure than the known error says. In our repeats of gradients over 0.3 × 10²¹ V/m² that passed our other checks, our DFT code's and VASP's sizes differed by over a quarter at 17 of 48 sites of Ni and 12 of 44 of Ir, against 4% of all others.", "The gradients are those of the magnetic state, whose order, uneven filling of the orbitals or slight distortion can give a site a gradient or an asymmetry that the structure's symmetry forbids. Where it makes a site's atoms differ, the largest is given. An NQR line leaves out the hyperfine field of that order, which would split it.", "The remaining notes are on the crystal's structure and ground state.", "In our tests on oxides of divalent Mn or Ni, the gap in r²SCAN with a U was mostly too narrow, by up to 1.8 eV.", "r²SCAN+U can choose the wrong magnetic order, or give one to a crystal that really has none."], "structure": {"cell": {"a": 5.987, "c": 14.531}, "sites": [["Mg", "9d", 0.5, 0, 0.5], ["Ni", "9e", 0.5, 0, 0], ["Pt", "3a", 0, 0, 0], ["O", "6c", 0, 0, 0.2484], ["O", "18h", 0.1593, 0.8407, 0.0795]], "relaxed_in": "r²SCAN+U (U = 2.4 eV on Ni)", "starting_structure": "a calculated one from the Alexandria database"}, "values": {"sites": {"Mg": {"Vzz_1e21_V_per_m2": -0.34, "asymmetry": 0.35, "Vzz_axis": "towards a neighbouring O", "isotope": "25Mg", "quadrupole_coupling_size_MHz": 1.64, "highest_NQR_line_MHz": 0.481}, "Ni": {"Vzz_1e21_V_per_m2": 0.64, "asymmetry": 0.29, "isotope": "61Ni", "quadrupole_coupling_size_MHz": 2.51, "highest_NQR_line_MHz": 1.27}, "Pt": {"Vzz_1e21_V_per_m2": null}, "O1": {"Vzz_1e21_V_per_m2": -0.085, "asymmetry": 0.0, "isotope": "17O", "quadrupole_coupling_size_MHz": 0.053, "highest_NQR_line_MHz": 0.016}, "O2": {"Vzz_1e21_V_per_m2": 7.98, "asymmetry": 0.03, "isotope": "17O", "quadrupole_coupling_size_MHz": 4.94, "highest_NQR_line_MHz": 1.48}}}, "ground_state": {"method": "r²SCAN+U", "program": "our DFT code", "energy_above_hull_meV_per_atom": 24, "magnetic_order": "antiferromagnetic"}, "notes_on_the_results": {"notes": ["In 10²¹ V/m², Vzz comes out as +1.36 (asymmetry 0.00) at Pt. That isn't given as a value, since it's what is left of large parts that cancel, on which our codes have disagreed."]}, "run_times": {"this_property": ["Our DFT code, r²SCAN+U single point with electric field gradients (30 atoms, 200 k-points, spin-polarised): 34 s on 16 vCPUs (AMD EPYC)."]}}